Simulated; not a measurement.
{"formula": "K2Cd2TeO6", "space_group": "C2/m", "property": "relaxed structure and formation energy", "method": {"name": "r²SCAN", "program": "dft", "known_error": "On oxides and halides in our tests, it missed measured formation enthalpies by 0.07 eV per atom and volumes by 1% on average. Its competing phases and elements may have used any of our builds. Put on one zero, their energies agreed within 0.13 meV per atom in nine of ten, but about one magnetic run in fifty ended in another state."}, "notes": ["A learned potential took the relaxation's first steps, and DFT finished it. No distortion of lower symmetry was looked for, except any that an order of spins or orbitals brings, so the crystal may be unstable against one.", "The values with spin–orbit coupling rest on a further run, with no atom moved. All the others leave it out.", "The hull is built from a list of measured and predicted phases of these elements, in the same method. Most of those were relaxed by a learned potential and then loosely by DFT, which in a few left the potential's cell as it was.", "A label such as O1 counts that element's sites, in the structure's order.", "The formation energy is relative to bcc K, hcp Cd, trigonal Te and O₂ molecules.", "Our list of phases has no other structure of this formula, so none was compared.", "The gap of an oxide of Zn, Cd, In or tetravalent Sn in r²SCAN is often half the real one."], "values": {"formation_energy_eV_per_atom": -1.487, "energy_above_hull_meV_per_atom": 0, "cohesive_energy_eV_per_atom": 3.59, "band_gap_eV": 2.33, "gap_is_direct": false, "least_direct_gap_eV": 2.36, "density_g_per_cm3": 5.06, "volume_Å3_per_atom": 15.72, "magnetic_order": "none", "formation_energy_with_spin_orbit_eV_per_atom": -1.48, "band_gap_with_spin_orbit_eV": 2.33, "least_direct_gap_with_spin_orbit_eV": 2.36, "dimensions_of_bonding": 3, "is_polar": false, "nearest_neighbours_Å": {"Te–O": 1.95, "Cd–O": 2.31, "K–O": 2.7}, "neighbours": {"K": "6 O (2 at 2.70, 2 at 2.74 and 2 at 2.80 Å)", "Cd": "6 O (4 at 2.31 and 2 at 2.37 Å) [CdO₆ octahedron, angles 71 to 102°]", "Te": "6 O (2 at 1.95 and 4 at 1.96 Å) [TeO₆ octahedron]", "O1": "1 Te at 1.95 Å, 2 Cd at 2.31 Å and 2 K at 2.70 Å", "O2": "1 Te at 1.96 Å, 2 Cd at 2.31 and 2.37 Å and 2 K at 2.74 and 2.80 Å"}, "shortest_distances_of_other_pairs_Å": {"Cd–Cd": 3.17, "K–K": 3.2, "K–Cd": 3.58}, "lowest_mixture_of_other_formulas": [{"formula": "K2TeO4", "space_group": "C2/c", "share_of_atoms": 0.636, "formation_energy_eV_per_atom": -1.558, "structure_is_from": "our own calculations"}, {"formula": "CdO", "space_group": "Fm-3m", "share_of_atoms": 0.364, "formation_energy_eV_per_atom": -1.257, "structure_is_from": "the Materials Project"}], "energy_above_that_mixture_meV_per_atom": -38}, "structure": {"cell": {"a": 5.785, "b": 9.704, "c": 6.517, "beta": 109.08}, "sites": [["K", "4g", 0, 0.1797, 0], ["Cd", "4h", 0, 0.3366, 0.5], ["Te", "2c", 0, 0, 0.5], ["O", "4i", 0.2142, 0, 0.3221], ["O", "8j", 0.2044, 0.1444, 0.6796]], "relaxed_in": "r²SCAN", "before_relaxation": {"source": "a calculated one from the Alexandria database", "space_group": "C2/m", "cell": {"a": 5.881, "b": 9.842, "c": 6.614, "beta": 109.03}, "sites": [["K", "4g", 0, 0.178, 0], ["Cd", "4h", 0, 0.3364, 0.5], ["Te", "2c", 0, 0, 0.5], ["O", "4i", 0.2147, 0, 0.3225], ["O", "8j", 0.2033, 0.1442, 0.6805]]}}, "notes_on_the_results": {"notes": ["Through its 6 O, Cd shares edges with 3 Cd and 3 Te. Through its 6 O, Te shares edges with 6 Cd. That count leaves out K.", "The relaxed crystal is itself among the listed phases, one from Alexandria.", "No moments survive from a start with parallel spins.", "The band gap is indirect, from a point near k = (0.2, 1, −0.21) to Γ. The least direct gap lies at Γ. Here k is in the reciprocal axes of the conventional cell."]}, "run_times": {"relaxation_and_ground_state": ["The learned potential PET-MAD, first guess at the structure, which DFT may not use (11 atoms): 11 s on 4 vCPUs (AMD EPYC).", "r²SCAN single point, 3 runs (11 atoms): from 5 s (32 k-points) to 13 s (240 k-points) on 4 vCPUs (AMD EPYC), summing to 27 s.", "r²SCAN relaxation (11 atoms, 63 k-points, 5 steps): 10 s on 4 vCPUs (AMD EPYC).", "r²SCAN single point with band energies (11 atoms, 63 k-points, bands at 109 k-points): 4 s on 16 vCPUs (AMD EPYC).", "r²SCAN single point with band energies (11 atoms, 63 k-points, bands at 31 k-points): 8 s on 4 vCPUs (AMD EPYC).", "r²SCAN+SOC single point with band energies (11 atoms, 32 k-points, bands at 12 k-points): 10 s on 16 vCPUs (Intel Xeon).", "Together these used 7.5 vCPU-minutes."]}}